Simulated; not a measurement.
{"formula": "Sn4(C2O4)(PO4)2", "space_group": "P2_1/c", "property": "orbital make-up of the electronic states", "method": {"name": "r²SCAN, with Löwdin's projections of the states", "program": "our DFT code", "known_error": "In our tests on 61 crystals, our DFT code and VASP agreed within 0.05 eV on a centre and 1 point on a share nine times in ten, but another choice of orbitals often changes a share by 10 to 60% of itself, and typically moves a centre by 0.1 eV, or by 0.3 for an early metal's d and 0.7 for a metal's p."}, "notes": ["Our DFT code projects the states on free atoms' orbitals, made orthogonal by Löwdin's method, and our own script averages over energy, so counts and shares are approximate.", "A shell's centre is the mean energy of the middle 80% of its filled states, over all its element's atoms, and its marks are the means around their 10% and 90% points. Its count includes its share of the bonds, so a formally empty shell has one too.", "What a shell has below the lowest energy that is counted, as in the 2s bands of N, O and F, is left out, so its count can be short.", "Energies are from the valence-band top, and states are counted down to −12 eV, or −17 for Sn 5s. A shell may have gaps between its marks, so its centre is a mean and needn't be a level. Weight in a distant band can pull a mark far out, and the centre too.", "The shares of the highest filled and the lowest empty state are means over any states that are degenerate with them. Those within 0.3 eV can differ, since a flatter band nearby can outweigh that state.", "The rest of the states lies in shells that aren't named, such as most elements' outer s, or in no orbital, as between the atoms.", "These states are calculated without spin–orbit coupling, which would split Sn 5p.", "The remaining notes are on the crystal's structure and ground state.", "The gap in r²SCAN is typically 20 to 30% too narrow, by our tests."], "values": {"filled_shells": {"Sn 5s": {"electrons_per_atom": 1.7, "centre_eV": -3.7, "lower_mark_eV": -8.9, "upper_mark_eV": -0.4}, "Sn 5p": {"electrons_per_atom": 1.1, "centre_eV": -3.61, "lower_mark_eV": -8.0, "upper_mark_eV": -0.6}, "C 2p": {"electrons_per_atom": 1.5, "centre_eV": -6.75, "lower_mark_eV": -9.2, "upper_mark_eV": -3.7}, "P 3p": {"electrons_per_atom": 1.1, "centre_eV": -6.09, "lower_mark_eV": -7.8, "upper_mark_eV": -3.9}, "O 2p": {"electrons_per_atom": 4.9, "centre_eV": -4.18, "lower_mark_eV": -8.1, "upper_mark_eV": -1.7}}, "shares_within_0.3_eV_of_the_valence_band_top_percent": {"Sn 5s": 46, "O 2p": 35, "Sn 5p": 15, "P 3p": 1, "the rest": 2}, "shares_within_0.3_eV_of_the_conduction_band_bottom_percent": {"C 2p": 46, "O 2p": 46, "Sn 5p": 4, "Sn 5s": 1, "the rest": 4}, "shares_of_the_highest_filled_state_percent": {"Sn 5s": 48, "O 2p": 34, "Sn 5p": 16, "P 3p": 1, "the rest": 2}, "shares_of_the_lowest_empty_state_percent": {"C 2p": 47, "O 2p": 47, "Sn 5p": 2, "the rest": 4}}, "structure": {"cell": {"a": 4.753, "b": 5.899, "c": 22.227, "beta": 96.16}, "sites": [["Sn", "4e", 0.2309, 0.128, 0.0682], ["Sn", "4e", 0.2512, 0.6589, 0.183], ["C", "4e", 0.4382, 0.5858, 0.0213], ["P", "4e", 0.2242, 0.7322, 0.8268], ["O", "4e", 0.0904, 0.1841, 0.6627], ["O", "4e", 0.2415, 0.5928, 0.2764], ["O", "4e", 0.2663, 0.5121, 0.0558], ["O", "4e", 0.348, 0.5018, 0.8109], ["O", "4e", 0.3648, 0.6692, 0.3867], ["O", "4e", 0.4828, 0.2132, 0.982]], "relaxed_in": "r²SCAN", "starting_structure": "a calculated one from the Materials Project"}, "ground_state": {"method": "r²SCAN", "program": "our DFT code", "energy_above_hull_meV_per_atom": 112, "magnetic_order": "none"}, "run_times": {"this_property": ["Our DFT code, r²SCAN single point with density of states (40 atoms, 90 k-points, 360-point k-mesh for the density of states): 1.7 min on 16 vCPUs (AMD EPYC)."]}}